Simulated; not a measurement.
{"molecule": "VPhCl3", "what": "How trichloro(phenyl)vanadium ionises, takes up an electron and breaks into ions, in the gas", "formula": "C6H5Cl3V", "ligands": {"Ph": "phenyl"}, "about": "Each species is calculated as one molecule in vacuum, in its lowest form found. Molecules are chosen to fill series, and some have never been made.", "series": ["The ions of MPhCl3, in the gas", "The ions of VCl3X, in the gas", "Ions by the loss of Ph from MPhCl3, in the gas", "Ions by the loss of X from VCl3X, in the gas", "Ions by the loss of Cl from MPhCl3, in the gas", "Ions by the loss of Cl from VCl3X, in the gas"], "method": {"program": "PySCF 2.15.1, with density fitting. Our own code converges most of its orbitals, by direct minimisation, moves the atoms, and does some of its sums in a faster order.", "structures": "Relaxed in ωB97X-D3(BJ) and def2-TZVP (def2-SVP on C and H past 12 atoms), with core potentials beyond Kr, and with diffuse s and p functions for an anion. Differences of its forces gave the harmonic vibrations. Hirshfeld's charges and spins rest on spherical, spin-restricted Hartree–Fock atoms in their ground configurations, with fractional fillings.", "search": "A neutral's shapes, conformers and spins were searched with the learned potential OrbMol-v2, and then with DFT. Each ion was relaxed in its likely spins, first in def2-SVP, from the neutral's structure, from forms that the potential proposed and, with up to 8 atoms, from stretched and bent ones. It's the lowest form that any start reached, even if its bonds changed. Other isomers weren't searched for, and may lie lower.", "energies": "Differences of single points on those structures, with all electrons and scalar relativity (X2C), in x2c-TZVPPall with diffuse s, p and d functions (on H, x2c-TZVPall with a diffuse s). Each electronic state is the lowest found in ωB97X-D3(BJ), and the other methods start from it. Open shells are unrestricted, and so is a singlet where that was found to lower it. The main method is ωB97M-V, whose VV10 term is added after convergence, and B2GP-PLYP is a double hybrid. Each species has the spin that is lowest in ωB97M-V, unless all three other functionals put another lower. PBE0, and r²SCAN more so, tend to spread a hole or an extra electron too widely, which makes such ions too stable. An anion counts only if it holds its electron, in ωB97M-V and at its own structure, since the energy of one that doesn't depends on the basis.", "shared_terms": "Every method's value includes the same spin–orbit shift, from two-component X2C with Boettger's screening, in a split-valence basis, with 30% exact and 70% non-collinear Slater exchange, whose spin part is scaled where a transition metal's spin would otherwise change. In tests that scaling itself lowered a state by up to 0.14 eV (2% of an ionisation energy), and which states had it isn't recorded. The shift can also miss much of a degenerate level's lowering, which matters most in small radicals of heavy metals. Adiabatic values and thresholds are for 0 K, with the same unscaled zero-point energies. Vertical ones have none. An affinity is positive where the anion lies below the neutral.", "neutrals_whose_search_was_refined_in_PBE0-D3(BJ)_in_dft": ["VPhCl3", "VCl3", "Ph"]}, "checks_against_measurements": ["On 24 measured vertical ionisation energies of transition metals' compounds (d⁰ and d¹⁰ halides and oxides, metallocenes and two carbonyls), ωB97M-V is off by a mean of 0.22 eV (2.3%), which passes the limit of 5% that was set beforehand, as do its trends. It had no case like this one, so this counts as unchecked.", "On 23 measured adiabatic ionisation energies of transition metals' compounds (small oxides, carbonyls, Cp compounds and three monofluorides), ωB97M-V is off by a mean of 0.22 eV (2.9%), which passes the limit of 5% that was set beforehand, as do its trends. It had no case like this one, so this counts as unchecked.", "On 36 measured adiabatic electron affinities of transition metals' compounds (mostly oxides and carbonyls, with only two halides), ωB97M-V is off by a mean of 0.20 eV (9.8%), which passes the limit of 12% that was set beforehand, as do its trends. It had no case like this one, so this counts as unchecked.", "On 14 measured vertical detachment energies (two thirds of them of metal halides' closed-shell anions), ωB97M-V is off by a mean of 0.13 eV (2.7%), but that is too few to judge. It gave no value for 1 more. Its mean signed error is -2.0%, and its largest is 0.22 eV. Its differences between related molecules are 17% off, and 5 of the 5 that are clearly not zero have the right sign. The other methods' mean errors are PBE0-D3(BJ) 11.1% on 14, r²SCAN-D4 15.0% on 14, B2GP-PLYP-D3(BJ) 5.4% on 14, CCSD(T) 1.2% on 14.", "On 16 measured thresholds of dissociative ionisation (of halomethanes, three hydrides and three carbonyls), ωB97M-V is off by a mean of 0.25 eV (2.1%), which passes the limit of 3% that was set beforehand, as do its trends. It had no case like this one, so this counts as unchecked.", "Vertical affinities and the other thresholds have no check of their own."], "check_of_the_search": "120 of these molecules, of up to 25 atoms, were drawn at random and calculated again from other starts, with twice the search. Of 63 main-group ones, 59 kept their ionisation energies and adiabatic affinity within 0.05 eV (about 0.5% of an ionisation energy), and in 1 a value changed by over 0.2 eV or only one search found the ion. Of 57 with a transition metal, 54 kept their ionisation energies and adiabatic affinity within 0.05 eV (about 0.5% of an ionisation energy), and in none a value changed by over 0.2 eV or only one search found the ion.", "check_in_a_second_code": "Psi4 1.11 repeated ωB97M-V's single points for 56 small molecules drawn at random, from its own first guess and with no search for the electronic state. Of 99 adiabatic ionisation energies and affinities, 88 agree within 0.02 eV (about 0.2% of an ionisation energy, or 1% of an affinity), and 9 differ by over 0.1 eV. In 8 of those Psi4's total energies are the higher, as they would be if it stopped in a higher state. The median difference is 0.3 meV. ", "doubts": ["Some of these results are doubtful; see the notes after them."], "ionisation": {"vertical_ionisation_energy": {"eV": {"ωB97M-V": 8.79, "PBE0-D3(BJ)": 8.51, "r²SCAN-D4": 7.96, "B2GP-PLYP-D3(BJ)": 7.75}, "agreement": "They agree on its sign, and span 1.04 eV (12% of ωB97M-V's).", "of_which_eV": {"spin–orbit": 0.0}}, "adiabatic_ionisation_energy": {"eV": {"ωB97M-V": 8.55, "PBE0-D3(BJ)": 8.3, "r²SCAN-D4": 7.85, "B2GP-PLYP-D3(BJ)": 7.61}, "agreement": "They agree on its sign, and span 0.94 eV (11% of ωB97M-V's).", "of_which_eV": {"zero-point": 0.02, "spin–orbit": 0.0}}, "the_ion's_relaxation_from_the_neutral's_structure_in_ωB97M-V_eV": -0.26, "the_orbital_that_is_emptied_in_ωB97M-V": {"percent_on": {"V 3d": 78, "Cl 3p": 18}, "rms_radius_Å": 1.3, "without_that_electron_it_is_a": "singlet"}}, "attachment": {"vertical_electron_affinity": {"eV": {"ωB97M-V": 3.22, "PBE0-D3(BJ)": 3.0, "r²SCAN-D4": 2.69, "B2GP-PLYP-D3(BJ)": 2.77}, "agreement": "They agree on its sign, and span 0.53 eV (16% of ωB97M-V's).", "of_which_eV": {"spin–orbit": 0.0}}, "adiabatic_electron_affinity": {"eV": {"ωB97M-V": 3.71, "PBE0-D3(BJ)": 3.43, "r²SCAN-D4": 3.1, "B2GP-PLYP-D3(BJ)": 3.23}, "agreement": "They agree on its sign, and span 0.61 eV (16% of ωB97M-V's).", "of_which_eV": {"zero-point": 0.04, "spin–orbit": 0.0}}, "anion's_vertical_detachment_energy": {"eV": {"ωB97M-V": 4.09, "PBE0-D3(BJ)": 3.8, "r²SCAN-D4": 3.39, "B2GP-PLYP-D3(BJ)": 3.89}, "agreement": "They agree on its sign, and span 0.70 eV (17% of ωB97M-V's).", "of_which_eV": {"spin–orbit": 0.0}}, "the_ion's_relaxation_from_the_neutral's_structure_in_ωB97M-V_eV": -0.45, "the_extra_electron's_orbital_in_the_relaxed_anion_in_ωB97M-V": {"percent_on": {"V 3d": 77, "Cl 3p": 15, "C 2p": 6}, "rms_radius_Å": 1.5, "without_that_electron_it_is_a": "doublet"}}, "breaking": {"a_threshold_is": "The least energy that an electron has to bring, for two parts at rest in their lowest forms. An ion can appear later than that, since no barrier or rate of breaking is calculated, and attachment happens only at the molecule's resonances, which aren't calculated either. A negative threshold means that the step gives out energy. To break a bond into neutrals or an ion pair, an electron usually has to excite the molecule first, which can take several eV more than the energy given. Only the breaks that are listed were calculated, and another, such as one within a ligand or the loss of H2 or HX, may need less.", "breaks": [{"parts": [{"species": "VCl3", "name": "vanadium trichloride", "spins": {"VCl3": "triplet"}, "notes": ["Its ions weren't calculated here."]}, {"species": "Ph", "name": "phenyl radical", "spins": {"Ph": "doublet", "Ph⁺": "singlet", "Ph⁻": "singlet"}, "in_ωB97M-V_eV": {"adiabatic ionisation energy": 8.08, "adiabatic electron affinity": 1.12}}], "thresholds": [{"bond dissociation energy at 0 K": "VPhCl3 → VCl3 + Ph", "eV": {"ωB97M-V": 2.07, "PBE0-D3(BJ)": 2.16, "r²SCAN-D4": 2.37, "B2GP-PLYP-D3(BJ)": 2.57}, "agreement": "They agree on its sign, and span 0.50 eV (24% of ωB97M-V's).", "of_which_eV": {"zero-point": -0.09, "spin–orbit": 0.0}}, {"dissociative ionisation": "e⁻ + VPhCl3 → VCl3 + Ph⁺ + 2 e⁻", "eV": {"ωB97M-V": 10.14, "PBE0-D3(BJ)": 10.41, "r²SCAN-D4": 10.61, "B2GP-PLYP-D3(BJ)": 10.73}, "agreement": "They agree on its sign, and span 0.59 eV (6% of ωB97M-V's).", "of_which_eV": {"zero-point": -0.15, "spin–orbit": 0.0}, "dissociation_energy_of_VPhCl3⁺_into_these_in_ωB97M-V_eV": 1.6}, {"dissociative attachment": "e⁻ + VPhCl3 → VCl3 + Ph⁻", "eV": {"ωB97M-V": 0.94, "PBE0-D3(BJ)": 1.25, "r²SCAN-D4": 1.52, "B2GP-PLYP-D3(BJ)": 1.51}, "agreement": "They agree on its sign, and span 0.58 eV (62% of ωB97M-V's).", "of_which_eV": {"zero-point": -0.16, "spin–orbit": 0.0}, "dissociation_energy_of_VPhCl3⁻_into_these_in_ωB97M-V_eV": 4.65}]}, {"parts": [{"species": "VPhCl2", "name": "dichloro(phenyl)vanadium", "spins": {"VPhCl2": "triplet", "VPhCl2⁺": "doublet", "VPhCl2⁻": "quartet"}, "in_ωB97M-V_eV": {"adiabatic ionisation energy, to VPhCl2⁺ (rearranged)": 8.12, "adiabatic electron affinity": 2.59}, "notes": ["VPhCl2⁺ has 1 new V–C contact at a bonding distance (2.24 Å) and 1 new V–H contact at a bonding distance (2.08 Å).", "In the search's def2-SVP, the lowest form with the neutral's bonds is a quartet 0.8 eV higher, which may not be a minimum."]}, {"species": "Cl", "name": "chlorine atom", "spins": {"Cl": "doublet", "Cl⁺": "triplet", "Cl⁻": "singlet"}, "in_ωB97M-V_eV": {"adiabatic ionisation energy": 12.99, "adiabatic electron affinity": 3.59}}], "thresholds": [{"bond dissociation energy at 0 K": "VPhCl3 → VPhCl2 + Cl", "eV": {"ωB97M-V": 3.2, "PBE0-D3(BJ)": 3.36, "r²SCAN-D4": 3.75, "B2GP-PLYP-D3(BJ)": 3.66}, "agreement": "They agree on its sign, and span 0.55 eV (17% of ωB97M-V's).", "of_which_eV": {"zero-point": -0.06, "spin–orbit": -0.04}}, {"dissociative ionisation": "e⁻ + VPhCl3 → VPhCl2⁺ (rearranged) + Cl + 2 e⁻", "eV": {"ωB97M-V": 11.32, "PBE0-D3(BJ)": 11.28, "r²SCAN-D4": 11.29, "B2GP-PLYP-D3(BJ)": 11.28}, "agreement": "They agree on its sign, and span 0.04 eV (0% of ωB97M-V's).", "of_which_eV": {"zero-point": -0.05, "spin–orbit": -0.04}, "dissociation_energy_of_VPhCl3⁺_into_these_in_ωB97M-V_eV": 2.78}, {"dissociative ionisation": "e⁻ + VPhCl3 → VPhCl2 + Cl⁺ + 2 e⁻", "eV": {"ωB97M-V": 16.18, "PBE0-D3(BJ)": 16.34, "r²SCAN-D4": 16.77, "B2GP-PLYP-D3(BJ)": 16.55}, "agreement": "They agree on its sign, and span 0.59 eV (4% of ωB97M-V's).", "of_which_eV": {"zero-point": -0.06, "spin–orbit": -0.01}, "dissociation_energy_of_VPhCl3⁺_into_these_in_ωB97M-V_eV": 7.64}, {"dissociative attachment": "e⁻ + VPhCl3 → VPhCl2⁻ + Cl", "eV": {"ωB97M-V": 0.61, "PBE0-D3(BJ)": 0.94, "r²SCAN-D4": 1.51, "B2GP-PLYP-D3(BJ)": 1.19}, "agreement": "They agree on its sign, and span 0.90 eV (148% of ωB97M-V's).", "of_which_eV": {"zero-point": -0.1, "spin–orbit": -0.04}, "dissociation_energy_of_VPhCl3⁻_into_these_in_ωB97M-V_eV": 4.31}, {"dissociative attachment": "e⁻ + VPhCl3 → VPhCl2 + Cl⁻", "eV": {"ωB97M-V": -0.39, "PBE0-D3(BJ)": -0.16, "r²SCAN-D4": 0.18, "B2GP-PLYP-D3(BJ)": 0.15}, "agreement": "They disagree on its sign, and span 0.57 eV (146% of ωB97M-V's).", "of_which_eV": {"zero-point": -0.06, "spin–orbit": 0.0}, "dissociation_energy_of_VPhCl3⁻_into_these_in_ωB97M-V_eV": 3.32}, {"ion pair": "e⁻ + VPhCl3 → VPhCl2⁺ (rearranged) + Cl⁻ + e⁻", "eV": {"ωB97M-V": 7.74, "PBE0-D3(BJ)": 7.76, "r²SCAN-D4": 7.72, "B2GP-PLYP-D3(BJ)": 7.77}, "agreement": "They agree on its sign, and span 0.05 eV (1% of ωB97M-V's).", "of_which_eV": {"zero-point": -0.05, "spin–orbit": 0.0}}]}], "notes": ["Some or all of the channels that give an ion of VCl3 are missing here, and they may need much less than those given."]}, "structures": [{"species": "VPhCl3", "spin": "doublet", "⟨S²⟩_in_ωB97M-V": 0.76, "in_ωB97X-D3(BJ)": {"parts": [{"part": "V", "count": 1, "Hirshfeld_charge_e": 0.35, "Hirshfeld_spin": 0.97}, {"part": "Ph", "count": 1, "distances_Å": {"V–C": 1.958}, "Hirshfeld_charge_e": 0.02, "Hirshfeld_spin": -0.02}, {"part": "Cl", "count": 3, "distances_Å": {"V–Cl": 2.136}, "Hirshfeld_charge_e": -0.12, "Hirshfeld_spin": 0.02}], "angles_degrees": {"C–V–Cl": [103, 105, 109], "Cl–V–Cl": [110, 112, 118]}, "zero_point_energy_eV": 2.596, "atoms_Å": "V 0.000 0.000 0.000; C 1.750 -1.797 -1.545; C 2.125 -3.030 -2.085; C 1.333 -4.159 -1.866; C 0.161 -4.067 -1.108; C -0.221 -2.840 -0.568; C 0.573 -1.700 -0.786; H 2.372 -0.915 -1.719; H 3.040 -3.108 -2.678; H 1.630 -5.122 -2.290; H -0.456 -4.954 -0.940; H -1.140 -2.771 0.023; Cl -2.012 0.264 -0.665; Cl 1.229 1.573 -0.785; Cl 0.316 -0.315 2.082"}}, {"species": "VPhCl3⁺", "spin": "singlet", "spins_relaxed": ["singlet", "triplet"], "starts_relaxed": {"by the learned potential": 40, "by DFT": 5}, "in_ωB97X-D3(BJ)": {"parts": [{"part": "V", "count": 1, "Hirshfeld_charge_e": 0.44}, {"part": "Ph", "count": 1, "distances_Å": {"V–C": 1.878}, "Hirshfeld_charge_e": 0.37}, {"part": "Cl", "count": 2, "distances_Å": {"V–Cl": 2.069}, "Hirshfeld_charge_e": 0.05}, {"part": "Cl", "count": 1, "distances_Å": {"V–Cl": 2.057}, "Hirshfeld_charge_e": 0.08}], "angles_degrees": {"C–V–Cl": [108], "Cl–V–Cl": [111, 112]}, "zero_point_energy_eV": 2.614, "atoms_Å": "V 0.000 0.000 0.000; C 2.522 -1.424 0.404; C 3.246 -2.436 1.022; C 2.616 -3.301 1.928; C 1.254 -3.170 2.234; C 0.504 -2.168 1.631; C 1.149 -1.301 0.716; H 3.007 -0.749 -0.303; H 4.310 -2.555 0.799; H 3.198 -4.093 2.406; H 0.780 -3.852 2.943; H -0.560 -2.067 1.868; Cl -0.710 1.141 1.573; Cl -1.532 -0.989 -0.976; Cl 1.091 1.151 -1.310"}}, {"species": "VPhCl3⁻", "spin": "triplet", "⟨S²⟩_in_ωB97M-V": 2.02, "spins_relaxed": ["singlet", "triplet"], "starts_relaxed": {"by the learned potential": 24, "by DFT": 3}, "in_ωB97X-D3(BJ)": {"parts": [{"part": "V", "count": 1, "Hirshfeld_charge_e": 0.27, "Hirshfeld_spin": 1.84}, {"part": "Ph", "count": 1, "distances_Å": {"V–C": 2.05}, "Hirshfeld_charge_e": -0.34, "Hirshfeld_spin": 0.02}, {"part": "Cl", "count": 3, "distances_Å": {"V–Cl": 2.25}, "Hirshfeld_charge_e": -0.31, "Hirshfeld_spin": 0.05}], "angles_degrees": {"C–V–Cl": [106, 107], "Cl–V–Cl": [112, 113]}, "zero_point_energy_eV": 2.558, "atoms_Å": "V 0.000 0.000 0.000; C 1.767 -1.906 -1.616; C 2.150 -3.143 -2.151; C 1.379 -4.282 -1.908; C 0.222 -4.174 -1.128; C -0.152 -2.935 -0.600; C 0.610 -1.773 -0.828; H 2.382 -1.023 -1.818; H 3.057 -3.216 -2.761; H 1.676 -5.250 -2.325; H -0.391 -5.061 -0.933; H -1.064 -2.873 0.007; Cl -2.114 0.316 -0.703; Cl 1.416 1.593 -0.739; Cl 0.095 -0.285 2.228"}}], "notes_on_the_results": {"doubts": ["ωB97M-V lies 0.34 eV outside the other functionals' range for e⁻ + VPhCl3 → VPhCl2⁻ + Cl (and over 0.3 eV for 1 more threshold), so the main value is unsure. In smaller compounds of transition metals where it did so, CCSD(T) usually lay towards the others.", "In the reference determinant of B2GP-PLYP-D3(BJ), VPhCl3 at the anion's structure is a mixture of spins (⟨S²⟩ is 1.02, against 0.75 for a pure doublet), which makes B2GP-PLYP-D3(BJ) less sure."]}, "run_times": ["ωB97X-D3(BJ) relaxations of a neutral species, with its vibrations, and its single points in four functionals and with spin–orbit coupling, and its ions at that structure, its Hartree–Fock orbitals and its dipole in small fields, in PySCF, 2 runs (14 to 15 atoms): 2,663 to 3,057 s each on 8 vCPUs (AMD EPYC, Intel Xeon).", "search over the ions' shapes, conformers and spins, with the learned potential OrbMol-v2, 3 runs (11 to 15 atoms): 35 to 68 s each on 4 vCPUs (AMD EPYC).", "ωB97X-D3(BJ) relaxations of a cation, with its vibrations, and its single points in four functionals and with spin–orbit coupling, in PySCF, 2 runs (14 to 15 atoms): 2,168 to 2,210 s each on 8 vCPUs (AMD EPYC, Intel Xeon).", "ωB97X-D3(BJ) relaxations of an anion, with its vibrations, and its single points in four functionals and with spin–orbit coupling, in PySCF, 2 runs (14 to 15 atoms): 2,039 to 2,432 s each on 8 vCPUs (AMD EPYC, Intel Xeon).", "ωB97X-D3(BJ) relaxations of a neutral species, with its vibrations, and its single points in four functionals and with spin–orbit coupling, in PySCF (4 atoms): 409 s on 4 vCPUs (Intel Xeon).", "ωB97X-D3(BJ) relaxations of a neutral species, with its vibrations, and its single points in four functionals and with spin–orbit coupling, and its ions at that structure, its Hartree–Fock orbitals and its dipole in small fields, in PySCF, 2 runs (1 to 11 atoms): 20 to 1,164 s each on 4 vCPUs (AMD EPYC).", "ωB97X-D3(BJ) relaxations of a cation, with its vibrations, and its single points in four functionals and with spin–orbit coupling, in PySCF, 2 runs (1 to 11 atoms): 14 to 620 s each on 4 vCPUs (AMD EPYC).", "ωB97X-D3(BJ) relaxations of an anion, with its vibrations, and its single points in four functionals and with spin–orbit coupling, in PySCF, 2 runs (1 to 11 atoms): 13 to 691 s each on 4 vCPUs (AMD EPYC, Intel Xeon).", "search over shapes, conformers and spins, with the learned potential OrbMol-v2 (14 atoms): 29 s on 4 vCPUs (AMD EPYC)."]}